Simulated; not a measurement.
{"formula": "AgCuFeO4", "space_group": "C2/m", "property": "magnetic ground state among collinear orders", "method": {"name": "r²SCAN+U (U = 2.5 eV on Fe)", "program": "dft", "known_error": "On oxides and halides with a U in our tests, it told rightly whether a magnet has a net moment or is an antiferromagnet in 158 of 184, missed measured ordered moments by 0.3 μB on average, and gave an order to 10 of 11 that really have none. Its competing phases and elements may have used any of our builds. Put on one zero, their energies agreed within 0.13 meV per atom in nine of ten, but about one magnetic run in fifty ended in another state."}, "notes": ["The moments are spins alone, and a site's is that within a sphere whose radius is about 0.4 of its atom's shortest bond.", "A label such as O3 counts that element's sites, in the structure's order.", "r²SCAN binds monovalent Cu in oxides too weakly against divalent Cu and the metal, by about 0.1 eV for each Cu atom in our test against measurement. So it makes Cu₂O unstable against CuO and Cu, though the real one is stable.", "In our tests on oxides, the gap in r²SCAN with a U missed measured ones by 0.5 eV on average, and was about as often too wide as too narrow."], "caution": "Some of these results are doubtful; see the notes after them.", "values": {"magnetic_order": "antiferromagnetic", "kind_of_order_is_decided_in_this_method": true, "net_moment_μB_per_formula_unit": 0.0, "site_moments_μB": {"Fe": [3.39, -3.39], "O3": [0.08, -0.08]}, "list_of_orders_from_another_structure_or_filling": [{"order": "the ground state's order (spins opposed in all of the Fe–Fe pairs at 2.88 Å, all at 5.51 Å and half at 5.87 Å)", "energy_meV_per_magnetic_atom": -109}, {"order": "spins opposed in all of the Fe–Fe pairs at 2.88 Å, none at 5.51 Å and all at 5.87 Å", "energy_meV_per_magnetic_atom": -102}, {"order": "spins opposed in all of the Fe–Fe pairs at 2.88 Å, none at 5.51 Å and none at 5.87 Å", "energy_meV_per_magnetic_atom": -97}, {"order": "spins opposed in half of the Fe–Fe pairs at 2.88 Å, all at 5.51 Å and half at 5.87 Å", "energy_meV_per_magnetic_atom": -50}, {"order": "parallel spins", "energy_meV_per_magnetic_atom": 0}]}, "structure": {"cell": {"a": 11.475, "b": 5.745, "c": 5.504, "beta": 115.52}, "sites": [["Ag", "4i", 0.4018, 0, 0.6167], ["Cu", "2a", 0, 0, 0], ["Cu", "2c", 0, 0, 0.5], ["Fe", "4e", 0.25, 0.25, 0], ["O", "4i", 0.2441, 0, 0.2157], ["O", "4i", 0.2639, 0, 0.7959], ["O", "8j", 0.0391, 0.2071, 0.7846]], "relaxed_in": "r²SCAN+U (U = 2.5 eV on Fe)", "starting_structure": "a calculated one, made by putting other elements into a structure from the Materials Project or the Crystallography Open Database and relaxing it with the learned potential PET-OMat"}, "ground_state": {"method": "r²SCAN+U", "program": "dft", "energy_above_hull_meV_per_atom": 104}, "notes_on_the_results": {"notes": ["By their coarse meshes of k-points, the list's energies can be several meV off.", "The runs in the list of orders had another structure, spin state or filling of the orbitals than the ground state, so their energies don't measure the coupling of its spins.", "The crystal's relaxation began in space group Imma with 14 atoms in the primitive cell, and didn't keep that symmetry.", "Spins are opposed in all of the Fe–Fe pairs at 2.87 Å.", "This is the lowest state found from 13 collinear starts. The list's distances and energies, per Fe, are from rougher runs with fewer k-points, on the structure to which parallel spins first relaxed. With the two compared states relaxed and with the full k-points, this state lies 96 meV per Fe below parallel spins. The list leaves out further states, from −45 up. In the list, the states at −97 and 0 are metals.", "Parallel spins gain 24 meV per Fe by a distortion that changes the crystal's symmetry, to which an opposed order led, and the comparison allows for that.", "The electrons with a U may settle in several states, and this is the lowest that a search found in this cell."]}}